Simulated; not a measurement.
{"formula": "Ba5Ta4O15", "space_group": "P-3m1", "property": "an insulator's gap by GW with its levels iterated, and r²SCAN's screening held", "method": {"name": "evGW₀, starting from the crystal as relaxed in r²SCAN", "program": "VASP 6.6.1; our DFT code", "as_run": ["evGW₀, by VASP on top of our DFT code's G₀W₀, on the structure that r²SCAN relaxed in our DFT code, without spin–orbit coupling or phonons. The levels in G are iterated, while the orbitals and the screening stay r²SCAN's."], "by_quantity": ["band gap, least direct gap: evGW₀"], "in_general": "The quasiparticle levels are put back into the Green's function until they reproduce themselves, while the orbitals and the screening stay r²SCAN's. That suits s and p semiconductors, and fails where r²SCAN's bands are poor. Spin–orbit coupling and phonons are left out. On nine simple solids it missed measured gaps, with phonons' effect removed, by 0.1 eV on average and 0.4 at worst. Our DFT code calculates the first step and VASP the further cycles. Our own scripts extrapolate the first step in plane waves and k-points, add the cycles' change, and interpolate onto denser bands."}, "notes": ["evGW₀, by VASP on top of our DFT code's G₀W₀, on the structure that r²SCAN relaxed in our DFT code, without spin–orbit coupling or phonons. The levels in G are iterated, while the orbitals and the screening stay r²SCAN's.", "Spin–orbit coupling on Ta can narrow the gap by tenths of an eV or more where its p or d states form a band edge, above all a degenerate one."], "structure": {"cell": {"a": 5.8, "c": 11.849}, "sites": [["Ba", "1a", 0, 0, 0], ["Ba", "2d", "1/3", "2/3", 0.2114], ["Ba", "2d", "1/3", "2/3", 0.5679], ["Ta", "2c", 0, 0, 0.3137], ["Ta", "2d", "1/3", "2/3", 0.8962], ["O", "3e", 0.5, 0, 0], ["O", "6i", 0.1633, 0.8367, 0.3859], ["O", "6i", 0.1689, 0.8311, 0.8093]], "relaxed_in": "r²SCAN", "starting_structure": "a measured one from the Crystallography Open Database"}, "values": {"band_gap_by_evGW₀_in_eV": 5.33, "least_direct_gap_by_evGW₀_in_eV": 5.36}, "notes_on_the_results": {"notes": ["Band gap by evGW₀: 5.33 eV, indirect, from A to Γ. At their nearest, the two edges' k-points lie 0.27 Å⁻¹ apart. The least direct gap is 5.36 eV, at A. Other k-points, in another valley or along a flat band, lie so near an edge in energy that whether the gap is direct is too close to tell.", "Between the two edge states r²SCAN gives a gap of 3.62 eV, one step of GW from it gives 5.09 and evGW₀ gives 5.33.", "One step keeps only the share Z of the correction, 0.76 at the top and 0.81 at the bottom, and iterating the levels restores part of the rest.", "Convergence: the first step is our DFT code's, extrapolated in its k-mesh and basis, with a remainder that is fitted to higher cutoffs in small cells. What the cycles add to it is VASP's, on 4 k-points with the screening cut off at 100 eV. The numerical error is about ±0.12 eV, its largest part from the first step's extrapolations."], "on_the_method": {"caveats": ["The numerical error is about ±0.12 eV, its largest part from the first step's extrapolations."], "uncertainty_of_the_calculation": {"band gap": "0.12 eV"}}}, "run_times": {"this_calculation": ["Our DFT code, G₀W₀@r²SCAN quasiparticle energies with their ground state, 3 runs (24 atoms): from 90 s (4 k-points, 880 bands, 100 eV screening cutoff) to 3.7 min (9 k-points, 880 bands, 100 eV screening cutoff) on 4 vCPUs (AMD EPYC), summing to 8.8 min.", "Our DFT code, G₀W₀@r²SCAN quasiparticle energies with their ground state, 2 runs (24 atoms): 3.5 min (18 k-points, 880 bands, 100 eV screening cutoff) and 5.9 min (4 k-points, 1,785 bands, 165 eV screening cutoff) on 16 vCPUs (AMD EPYC).", "Our DFT code, G₀W₀@r²SCAN quasiparticle energies with their ground state (24 atoms, 4 k-points, 3,410 bands, 260 eV screening cutoff): 8.4 min on 60 vCPUs (AMD EPYC).", "Our DFT code, r²SCAN single point with band energies (24 atoms, 36 k-points, bands at 5 k-points): 13 s on 4 vCPUs (AMD EPYC)."]}}